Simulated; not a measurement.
{"material": "amorphous Tm₂O₃ on monolayer WSe₂", "family": "amorphous insulators on monolayer channels", "design": {"channel": "WSe2", "host": "Tm", "guest": null, "share": 0.4, "nitrogen": 0}, "what": "one periodic stack of amorphous Tm₂O₃ and monolayer WSe₂, with two interfaces", "formula": "Tm46W12H8O73Se24", "method": "A stack is periodic, with one perfect trigonal prismatic sheet of 12 formula units between the two faces of a film of the insulator. The film was melted and quenched alone by the learned potential PET-MAD, with every mass set to 25 u, and four hydrogens on each face, which extra anions balance (two H₂O in an oxide). Restraints kept it within 21 Å, the anions apart, and each hydrogen on an anion near its face. That potential, with D3's dispersion, laid the sheet on the film and set the stack's height. Then r²SCAN+rVV10 relaxed its atoms for up to about eight steps at Γ, and r²SCAN at one other k-point lined up the sheet and the film's middle by the potentials at their atoms. The insulator's edges are medians over 6 cells of the glass alone, which PET-MAD quenched and r²SCAN relaxed. They are from PBE0 with 1/ε∞ of exact exchange, in one snapshot of PET-MAD's zero-point and 300 K vibrations. The sheet is cut from the 2H crystal, as r²SCAN+rVV10 relaxes that. Its edges are the free sheet's in HSE06, each moved as spin–orbit coupling moves r²SCAN's. The code is our DFT code, but for the crystal, the spin–orbit shifts and the glass's ε∞, which are VASP's.", "check_against_measurements": {"summary": "This method failed its check, against 20 barriers for holes by photoemission on MoS₂ and WS₂ of one or more layers. A change of insulator was 1.31 eV off (root mean square), where 0.5 was allowed and predicting no change gives 1.28. The values were 1.0 eV off, and the worst, one each of TiO₂ and ZnO, 2.5 eV. Three changes of channel on silica were 0.95 eV off, against 0.57. Six conduction edges by internal photoemission were from 0.4 eV too low to 1.4 eV too high. These figures are from before hydrogen was tethered to the anions in the melt. The channel's gap, which the barrier for electrons subtracts, is unchecked, as are the density, the permittivity and the bonds.", "properties": {}}, "known_limit": "Where our DFT code holds a lanthanide's 4f shell in the core, it uses pslibrary's PAW files with an added f projector. That projector was set by agreement with VASP, so a repeat in VASP isn't wholly independent.", "caveats": ["The barriers rest on the dipoles of the film's faces, which the potential and the assumed amount of hydrogen set, and the standard errors leave that out. The potential feels no long-range field, and nothing keeps a film unpolarised. So a stack's barriers are for the film's middle, between faces whose own can differ by 2 eV. An insulator that is grown on a sheet may meet it quite differently, and its screening of the sheet's gap isn't included.", "A stack has a gap if r²SCAN gives it over 0.3 eV at its one k-point. The others are averaged in, and the mean is unsound if they are the majority.", "The learned potential treated Tm as Lu. DFT has Tm with its 4f shell in the core, so the edges leave out any 4f levels.", "By our own rule, a cell is partly crystallised if its cations' strongest Bragg peak is over half a perfect crystal's. Glassy ones have 0.15 to 0.4 of it, and some lie between.", "The hybrid's gaps of these glasses can miss those of real films by about 2 eV either way. Silica's is 9.9 eV against a measured 8.9 (Afanas'ev and Stesmans, 2000).", "The quick quench leaves defects in some films, such as molecules of water, or silicon with under four anions."], "this_stack": {"electron_barrier_ev": 2.749, "hole_barrier_ev": 1.145, "r2scan_gap_at_one_k_point_ev": 1.772}, "mean_of_all_stacks": {"electron_barrier_ev": 2.587, "hole_barrier_ev": 1.307, "percent_with_a_gap": 100.0}, "partly_crystallised": false, "strongest_bragg_peak_of_the_cations": 0.348, "closest_pair_across_without_hydrogen": {"atoms": "Se–O", "angstrom": 2.94}, "hydrogens_on_no_anion": 0, "oxygens_with_two_or_more_hydrogens": 0, "quench_ps": 15.6, "structure_from_learned_potential": {"lattice_angstrom": [[11.424, 0.0, 0.0], [-5.712, 9.894, 0.0], [0.0, 0.0, 22.921]], "sites_fractional": [["W", 0.1534, 0.6588, 0.0747], ["Se", 0.8206, 0.3276, 0.0017], ["Se", 0.823, 0.3286, 0.1471], ["W", 0.3212, 0.9936, 0.0752], ["Se", 0.9887, 0.6608, 0.0016], ["Se", 0.9878, 0.6614, 0.1472], ["W", 0.1542, 0.1611, 0.0723], ["Se", 0.8224, 0.8273, 0.0013], ["Se", 0.8212, 0.8273, 0.1463], ["W", 0.3213, 0.4954, 0.0723], ["Se", 0.9873, 0.1612, 0.0002], ["Se", 0.9893, 0.1612, 0.1458], ["W", 0.49, 0.8273, 0.0754], ["Se", 0.1538, 0.4944, 0.0002], ["Se", 0.1554, 0.4928, 0.1463], ["W", 0.4888, 0.3284, 0.0727], ["Se", 0.1559, 0.9933, 0.0016], ["Se", 0.154, 0.9957, 0.1458], ["W", 0.6555, 0.6607, 0.0737], ["Se", 0.3221, 0.3278, 0.9997], ["Se", 0.3207, 0.3291, 0.1432], ["W", 0.8225, 0.9941, 0.0739], ["Se", 0.49, 0.6621, 0.0012], ["Se", 0.488, 0.6593, 0.1458], ["W", 0.657, 0.1611, 0.075], ["Se", 0.3224, 0.8262, 0.0045], ["Se", 0.3215, 0.8262, 0.1478], ["W", 0.8221, 0.4945, 0.0743], ["Se", 0.4893, 0.1581, 0.0026], ["Se", 0.4896, 0.1633, 0.1458], ["W", 0.9879, 0.8272, 0.0741], ["Se", 0.6565, 0.4945, 0.0006], ["Se", 0.6541, 0.4926, 0.146], ["W", 0.9883, 0.3279, 0.0734], ["Se", 0.6552, 0.9932, 0.003], ["Se", 0.6571, 0.9947, 0.1477], ["O", 0.334, 0.2109, 0.2595], ["O", 0.3132, 0.7396, 0.4006], ["O", 0.6293, 0.7375, 0.4729], ["O", 0.3739, 0.0557, 0.617], ["O", 0.4785, 0.7948, 0.2979], ["Tm", 0.9714, 0.9672, 0.7773], ["Tm", 0.1452, 0.3201, 0.696], ["Tm", 0.3, 0.1223, 0.6933], ["Tm", 0.9258, 0.7234, 0.6825], ["Tm", 0.3324, 0.5758, 0.8109], ["Tm", 0.6067, 0.56, 0.3342], ["O", 0.2075, 0.8622, 0.3031], ["Tm", 0.2546, 0.6958, 0.3091], ["O", 0.9691, 0.7573, 0.7766], ["Tm", 0.1209, 0.6492, 0.447], ["O", 0.0784, 0.4138, 0.633], ["O", 0.3085, 0.295, 0.7376], ["Tm", 0.8115, 0.7496, 0.4317], ["O", 0.0731, 0.9269, 0.6528], ["O", 0.6604, 0.125, 0.6602], ["O", 0.0326, 0.4791, 0.5123], ["Tm", 0.6727, 0.5171, 0.5983], ["O", 0.842, 0.0597, 0.8056], ["O", 0.3388, 0.5577, 0.5279], ["O", 0.158, 0.0315, 0.5409], ["O", 0.0099, 0.4654, 0.3939], ["O", 0.7015, 0.5251, 0.7046], ["Tm", 0.9924, 0.7393, 0.3003], ["Tm", 0.1912, 0.8827, 0.591], ["O", 0.1897, 0.03, 0.7712], ["Tm", 0.2082, 0.6417, 0.6888], ["O", 0.2226, 0.4963, 0.3059], ["Tm", 0.6592, 0.137, 0.3569], ["O", 0.7733, 0.4866, 0.8275], ["Tm", 0.0104, 0.2488, 0.8474], ["O", 0.4616, 0.7508, 0.8658], ["O", 0.7603, 0.2862, 0.759], ["O", 0.7957, 0.1622, 0.5213], ["Tm", 0.686, 0.2793, 0.8439], ["O", 0.8911, 0.3394, 0.8659], ["Tm", 0.3311, 0.0686, 0.3232], ["O", 0.4358, 0.5374, 0.3873], ["O", 0.9662, 0.9168, 0.2797], ["O", 0.2341, 0.3805, 0.8468], ["Tm", 0.9692, 0.0622, 0.3438], ["O", 0.2005, 0.2525, 0.6094], ["Tm", 0.6446, 0.866, 0.8126], ["Tm", 0.0137, 0.0452, 0.6072], ["O", 0.9739, 0.701, 0.3984], ["O", 0.0147, 0.3269, 0.7613], ["O", 0.6077, 0.9645, 0.4188], ["Tm", 0.3711, 0.7417, 0.5643], ["O", 0.7792, 0.3227, 0.3029], ["Tm", 0.1861, 0.8385, 0.7861], ["O", 0.3062, 0.5275, 0.7159], ["O", 0.8908, 0.6543, 0.5922], ["O", 0.6387, 0.9346, 0.7293], ["O", 0.9198, 0.9669, 0.441], ["O", 0.4505, 0.0954, 0.3975], ["O", 0.2415, 0.8475, 0.6963], ["O", 0.6865, 0.5297, 0.4179], ["O", 0.5446, 0.6239, 0.7811], ["Tm", 0.8306, 0.4804, 0.3695], ["Tm", 0.2841, 0.3488, 0.3178], ["Tm", 0.9607, 0.5053, 0.5987], ["O", 0.3409, 0.2885, 0.4735], ["O", 0.4056, 0.9088, 0.7933], ["Tm", 0.6041, 0.3188, 0.2647], ["O", 0.038, 0.5839, 0.2904], ["Tm", 0.6379, 0.1498, 0.5699], ["Tm", 0.278, 0.2166, 0.826], ["O", 0.6293, 0.0586, 0.8693], ["Tm", 0.7433, 0.6341, 0.7896], ["O", 0.7415, 0.364, 0.6028], ["O", 0.7743, 0.5606, 0.2944], ["O", 0.9811, 0.1067, 0.6939], ["Tm", 0.3787, 0.2264, 0.5615], ["O", 0.7177, 0.7719, 0.3576], ["O", 0.0752, 0.1014, 0.8507], ["Tm", 0.733, 0.9566, 0.4998], ["O", 0.796, 0.8137, 0.8452], ["Tm", 0.4724, 0.5213, 0.4775], ["O", 0.2536, 0.8189, 0.5068], ["Tm", 0.8177, 0.1429, 0.726], ["Tm", 0.1382, 0.1193, 0.4613], ["Tm", 0.9153, 0.2936, 0.4531], ["O", 0.7998, 0.8082, 0.7174], ["Tm", 0.951, 0.4788, 0.7858], ["Tm", 0.434, 0.9617, 0.4628], ["Tm", 0.4193, 0.9033, 0.8809], ["O", 0.8722, 0.1773, 0.369], ["O", 0.4839, 0.3341, 0.6428], ["O", 0.1716, 0.629, 0.7887], ["Tm", 0.0049, 0.3746, 0.3079], ["O", 0.7261, 0.2975, 0.4229], ["O", 0.8023, 0.9311, 0.5855], ["O", 0.074, 0.2319, 0.2897], ["O", 0.1797, 0.1307, 0.3693], ["O", 0.1746, 0.6817, 0.6011], ["O", 0.5723, 0.6237, 0.6283], ["O", 0.5124, 0.3351, 0.3422], ["O", 0.9828, 0.5644, 0.6947], ["O", 0.4918, 0.151, 0.5108], ["O", 0.2161, 0.8691, 0.8811], ["O", 0.4654, 0.4853, 0.2619], ["O", 0.5417, 0.9292, 0.537], ["O", 0.5241, 0.1158, 0.2846], ["Tm", 0.1566, 0.3886, 0.5522], ["Tm", 0.6443, 0.3045, 0.6906], ["Tm", 0.5276, 0.7633, 0.3871], ["O", 0.0664, 0.2473, 0.4848], ["O", 0.4733, 0.1531, 0.7346], ["Tm", 0.4773, 0.4935, 0.7014], ["Tm", 0.4686, 0.9652, 0.7032], ["O", 0.5624, 0.4246, 0.5245], ["O", 0.4678, 0.2358, 0.8658], ["O", 0.4375, 0.7856, 0.6508], ["Tm", 0.5396, 0.2999, 0.4391], ["Tm", 0.6611, 0.8259, 0.6552], ["H", 0.4531, 0.5495, 0.2394], ["H", 0.5348, 0.8376, 0.2647], ["H", 0.2744, 0.173, 0.2267], ["H", 0.0176, 0.971, 0.2469], ["H", 0.4674, 0.2547, 0.9069], ["H", 0.6966, 0.0752, 0.8984], ["H", 0.1489, 0.853, 0.9098], ["H", 0.8317, 0.8347, 0.8842]]}, "structure_after_r2scan": {"lattice_angstrom": [[11.424, 0.0, 0.0], [-5.712, 9.894, 0.0], [0.0, 0.0, 22.921]], "sites_fractional": [["W", 0.0901, 0.6091, 0.0714], ["Se", 0.7563, 0.2767, 0.9983], ["Se", 0.7583, 0.2772, 0.1443], ["W", 0.2589, 0.9431, 0.0714], ["Se", 0.925, 0.6104, 0.9976], ["Se", 0.9254, 0.6108, 0.1449], ["W", 0.0913, 0.112, 0.0698], ["Se", 0.7576, 0.7766, 0.9984], ["Se", 0.7579, 0.7773, 0.1449], ["W", 0.2581, 0.4448, 0.07], ["Se", 0.9242, 0.111, 0.997], ["Se", 0.9259, 0.1113, 0.1438], ["W", 0.4244, 0.7752, 0.0718], ["Se", 0.0903, 0.4435, 0.9973], ["Se", 0.091, 0.4428, 0.1441], ["W", 0.4231, 0.2751, 0.0705], ["Se", 0.0908, 0.9428, 0.9986], ["Se", 0.0922, 0.9451, 0.1429], ["W", 0.5905, 0.6119, 0.0717], ["Se", 0.2586, 0.2778, 0.9966], ["Se", 0.2573, 0.2792, 0.1421], ["W", 0.7597, 0.944, 0.0714], ["Se", 0.4253, 0.611, 0.9974], ["Se", 0.4229, 0.6097, 0.1441], ["W", 0.5906, 0.1106, 0.0721], ["Se", 0.2583, 0.7752, 0.9991], ["Se", 0.2575, 0.7756, 0.1448], ["W", 0.7599, 0.4448, 0.0711], ["Se", 0.4246, 0.108, 0.9982], ["Se", 0.4237, 0.1101, 0.1445], ["W", 0.9236, 0.7755, 0.0713], ["Se", 0.5922, 0.4454, 0.9992], ["Se", 0.5902, 0.4424, 0.1433], ["W", 0.9244, 0.2769, 0.0706], ["Se", 0.5913, 0.9432, 0.0002], ["Se", 0.5922, 0.9436, 0.1447], ["O", 0.3331, 0.2164, 0.2557], ["O", 0.3309, 0.7518, 0.402], ["O", 0.6446, 0.7499, 0.4711], ["O", 0.3985, 0.0724, 0.6174], ["O", 0.4913, 0.8015, 0.2959], ["Tm", 0.9894, 0.9825, 0.7767], ["Tm", 0.1665, 0.3355, 0.6995], ["Tm", 0.319, 0.1376, 0.694], ["Tm", 0.9424, 0.7346, 0.6844], ["Tm", 0.3523, 0.5922, 0.8143], ["Tm", 0.6209, 0.5706, 0.3298], ["O", 0.2238, 0.8762, 0.3028], ["Tm", 0.2685, 0.7064, 0.3108], ["O", 0.9895, 0.7672, 0.7788], ["Tm", 0.1388, 0.6609, 0.4495], ["O", 0.1026, 0.4304, 0.6353], ["O", 0.3304, 0.3109, 0.7401], ["Tm", 0.8246, 0.7587, 0.431], ["O", 0.0907, 0.9406, 0.6546], ["O", 0.6802, 0.1399, 0.6629], ["O", 0.0519, 0.4887, 0.5138], ["Tm", 0.6894, 0.5283, 0.5981], ["O", 0.8596, 0.0754, 0.8091], ["O", 0.3554, 0.5696, 0.5273], ["O", 0.1783, 0.0467, 0.5429], ["O", 0.0303, 0.48, 0.3944], ["O", 0.7205, 0.539, 0.7096], ["Tm", 0.009, 0.7528, 0.3011], ["Tm", 0.2123, 0.8967, 0.5936], ["O", 0.2063, 0.0446, 0.7717], ["Tm", 0.2294, 0.6557, 0.6905], ["O", 0.239, 0.5079, 0.3043], ["Tm", 0.6778, 0.1472, 0.357], ["O", 0.7984, 0.5043, 0.8336], ["Tm", 0.0315, 0.2639, 0.8495], ["O", 0.4809, 0.7651, 0.8724], ["O", 0.7804, 0.3037, 0.7627], ["O", 0.8036, 0.1738, 0.5204], ["Tm", 0.7061, 0.2954, 0.8475], ["O", 0.9061, 0.3459, 0.8722], ["Tm", 0.3526, 0.0861, 0.3207], ["O", 0.4522, 0.5481, 0.3853], ["O", 0.9722, 0.9224, 0.2772], ["O", 0.257, 0.395, 0.8494], ["Tm", 0.984, 0.0706, 0.3436], ["O", 0.2214, 0.2651, 0.6135], ["Tm", 0.6613, 0.8754, 0.8145], ["Tm", 0.0323, 0.0599, 0.6086], ["O", 0.9902, 0.7118, 0.3979], ["O", 0.0334, 0.343, 0.7645], ["O", 0.6261, 0.9761, 0.4183], ["Tm", 0.3897, 0.7533, 0.5654], ["O", 0.8019, 0.3328, 0.3027], ["Tm", 0.207, 0.8548, 0.7876], ["O", 0.3278, 0.5435, 0.7201], ["O", 0.9095, 0.6655, 0.5942], ["O", 0.6594, 0.9485, 0.7314], ["O", 0.936, 0.9773, 0.4387], ["O", 0.4713, 0.1082, 0.3952], ["O", 0.2624, 0.8635, 0.6977], ["O", 0.6997, 0.5379, 0.4145], ["O", 0.567, 0.6444, 0.7852], ["Tm", 0.8496, 0.4929, 0.3695], ["Tm", 0.2997, 0.3578, 0.3172], ["Tm", 0.9795, 0.5171, 0.6007], ["O", 0.3542, 0.3016, 0.4738], ["O", 0.4271, 0.9146, 0.7951], ["Tm", 0.6373, 0.3347, 0.2626], ["O", 0.0532, 0.5966, 0.2887], ["Tm", 0.6488, 0.1609, 0.572], ["Tm", 0.2983, 0.2279, 0.8277], ["O", 0.6526, 0.0723, 0.8702], ["Tm", 0.7652, 0.6496, 0.7944], ["O", 0.7582, 0.3768, 0.6047], ["O", 0.7879, 0.5646, 0.2914], ["O", 0.9997, 0.1208, 0.6971], ["Tm", 0.3964, 0.2405, 0.5623], ["O", 0.7332, 0.7812, 0.3561], ["O", 0.0942, 0.1138, 0.8536], ["Tm", 0.751, 0.9709, 0.4999], ["O", 0.8206, 0.8331, 0.8476], ["Tm", 0.4866, 0.5315, 0.4763], ["O", 0.2701, 0.8322, 0.5078], ["Tm", 0.8362, 0.1587, 0.7287], ["Tm", 0.1532, 0.1283, 0.4623], ["Tm", 0.9332, 0.3063, 0.4552], ["O", 0.8188, 0.821, 0.7201], ["Tm", 0.9711, 0.4978, 0.7875], ["Tm", 0.4504, 0.9731, 0.4624], ["Tm", 0.444, 0.9232, 0.8828], ["O", 0.8942, 0.1918, 0.3705], ["O", 0.5045, 0.3503, 0.6443], ["O", 0.191, 0.645, 0.7918], ["Tm", 0.0221, 0.3846, 0.3081], ["O", 0.7435, 0.3094, 0.4211], ["O", 0.8201, 0.946, 0.5862], ["O", 0.0878, 0.2399, 0.2875], ["O", 0.196, 0.1429, 0.3685], ["O", 0.1932, 0.695, 0.6026], ["O", 0.5922, 0.6369, 0.6307], ["O", 0.5259, 0.3431, 0.3361], ["O", 0.002, 0.5765, 0.6964], ["O", 0.5072, 0.1644, 0.5093], ["O", 0.252, 0.9174, 0.8812], ["O", 0.4712, 0.5042, 0.2587], ["O", 0.5579, 0.9416, 0.5365], ["O", 0.5455, 0.1293, 0.2815], ["Tm", 0.1766, 0.3988, 0.5547], ["Tm", 0.6633, 0.3197, 0.6933], ["Tm", 0.544, 0.7744, 0.3866], ["O", 0.0716, 0.2449, 0.4926], ["O", 0.4909, 0.1653, 0.737], ["Tm", 0.4999, 0.5089, 0.7049], ["Tm", 0.4894, 0.9786, 0.705], ["O", 0.5798, 0.4368, 0.5236], ["O", 0.4942, 0.2651, 0.8706], ["O", 0.4568, 0.7984, 0.6522], ["Tm", 0.5554, 0.311, 0.4375], ["Tm", 0.6808, 0.8397, 0.6572], ["H", 0.4453, 0.572, 0.2526], ["H", 0.545, 0.8607, 0.2649], ["H", 0.248, 0.1696, 0.2354], ["H", 0.0086, 0.9719, 0.2415], ["H", 0.5068, 0.3184, 0.9053], ["H", 0.7479, 0.1049, 0.8763], ["H", 0.1841, 0.9255, 0.9027], ["H", 0.8737, 0.875, 0.882]]}, "definitions": "The barrier for holes is the channel's valence edge less the insulator's, and that for electrons is the insulator's conduction edge less the channel's. By our own rule, the glass's valence edge passes over one filled level for every 20 anions, which in oxides usually puts it 0.2 to 0.7 eV under the highest, and with nitrogen can put it further. Its conduction edge passes over up to as many empty levels that are spread over fewer than ten atoms.", "run_times": ["r²SCAN and HSE06 on the channel in our DFT code, 2 runs (3 to 12 atoms): 24 to 45 s each on 16 vCPUs (AMD EPYC, Intel Xeon).", "melt, quench and vibrations of the glass with PET-MAD, 6 runs (100 atoms): 1,040 to 2,305 s each on 4 vCPUs (AMD EPYC, Intel Xeon).", "r²SCAN relaxation of the glass in our DFT code, 6 runs (100 atoms): 101 to 878 s each on 16 vCPUs (AMD EPYC, Intel Xeon).", "levels of the glass in our DFT code, once with HSE06 and twice with dielectric-dependent PBE0, 6 runs (100 atoms): 205 to 472 s each on 16 vCPUs (AMD EPYC, Intel Xeon).", "melt and quench of the film with PET-MAD, 16 runs (127 atoms): 1,389 to 2,762 s each on 4 vCPUs (AMD EPYC).", "relaxation of the sheet on the film with PET-MAD and D3, 16 runs (163 atoms): 374 to 580 s each on 4 vCPUs (AMD EPYC, Intel Xeon).", "r²SCAN+rVV10 relaxation of the stack in our DFT code, 16 runs (163 atoms): 100 to 180 s each on 16 vCPUs (AMD EPYC)."]}